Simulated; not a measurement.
{"formula": "CoFeTe4", "space_group": "P2_1/c", "property": "relaxed structure and formation energy", "method": {"name": "r²SCAN", "program": "dft", "known_error": "On magnetic metals in our tests, it missed measured formation enthalpies by 0.08 eV per atom and volumes by 2% on average. Its competing phases and elements may have used any of our builds. Put on one zero, their energies agreed within 0.13 meV per atom in nine of ten, but about one magnetic run in fifty ended in another state."}, "notes": ["A learned potential took the relaxation's first steps, and DFT finished it. No distortion of lower symmetry was looked for, except any that an order of spins or orbitals brings, so the crystal may be unstable against one.", "The hull is built from a list of measured and predicted phases of these elements, in the same method. Most of those were relaxed by a learned potential and then loosely by DFT, which in a few left the potential's cell as it was.", "In our tests the cohesive energies of 22 transition metals missed by 0.4 eV per atom on average, and a compound carries its elements' errors in proportion.", "The states at the Fermi level are averaged over about 0.1 eV.", "A label such as Te1 counts that element's sites, in the structure's order.", "r²SCAN can give a metal moments that are too large, or that the real one lacks, and can choose the wrong order."], "structure": {"cell": {"a": 6.443, "b": 6.431, "c": 6.446, "beta": 90.86}, "sites": [["Co", "2a", 0, 0, 0], ["Fe", "2d", 0.5, 0, 0.5], ["Te", "4e", 0.1263, 0.1304, 0.6328], ["Te", "4e", 0.3669, 0.6285, 0.6261]], "relaxed_in": "r²SCAN", "before_relaxation": {"source": "a guess, made by putting other elements into a structure that a learned potential had relaxed, and scaling its cell", "space_group": "P2_1/c", "cell": {"a": 6.233, "b": 6.262, "c": 6.267, "beta": 90.39}, "sites": [["Co", "2a", 0, 0, 0], ["Fe", "2d", 0.5, 0, 0.5], ["Te", "4e", 0.1285, 0.1335, 0.6333], ["Te", "4e", 0.3664, 0.6282, 0.6276]]}}, "values": {"formation_energy_eV_per_atom": -0.081, "energy_above_hull_meV_per_atom": 47, "cohesive_energy_eV_per_atom": 3.16, "band_gap_eV": 0.0, "states_at_fermi_level_per_eV_per_atom": 0.26, "unenhanced_sommerfeld_coefficient_mJ_per_K2_per_mol_of_atoms": 0.61, "density_g_per_cm3": 7.77, "volume_Å3_per_atom": 22.26, "magnetic_order": "ferromagnetic", "kind_of_order_is_decided_in_this_method": true, "net_moment_μB_per_formula_unit": 2.97, "formation_energy_with_spin_orbit_eV_per_atom": -0.074, "band_gap_with_spin_orbit_eV": 0.0, "states_at_fermi_level_with_spin_orbit_per_eV_per_atom": 0.27, "dimensions_of_bonding": 3, "is_polar": false, "nearest_neighbours_Å": {"Co–Te": 2.62, "Fe–Te": 2.67}, "neighbours": {"Co": "6 Te (2 at 2.62 and 4 at 2.65 Å) [CoTe₆ octahedron, angles 85 to 95°]", "Fe": "6 Te (2 at 2.67, 2 at 2.68 and 2 at 2.70 Å) [FeTe₆ octahedron, angles 84 to 96°]", "Te1": "2 Co at 2.65 Å, 1 Fe at 2.70 Å and 1 Te at 2.88 Å", "Te2": "1 Co at 2.62 Å, 2 Fe at 2.67 and 2.68 Å and 1 Te at 2.90 Å"}, "lowest_mixture_of_other_formulas": [{"formula": "CoTe2", "space_group": "Pnnm", "share_of_atoms": 0.5, "formation_energy_eV_per_atom": -0.167, "structure_is_from": "the Materials Project"}, {"formula": "FeTe", "space_group": "Cmme", "share_of_atoms": 0.333, "formation_energy_eV_per_atom": -0.134, "structure_is_from": "the Materials Project"}, {"formula": "Te", "share_of_atoms": 0.167}], "energy_above_that_mixture_meV_per_atom": 47}, "notes_on_the_results": {"notes": ["The values with spin–orbit coupling rest on a further run, with no atom moved and the spins started along c. All the others leave it out. The coupling's change in the states at the Fermi level is only rough, above all near a band's edge, since its tetrahedra aren't corrected for the bands' curvature.", "Through its 6 Te, Co shares corners with 4 Co (Co–Te–Co 118°) and 8 Fe. Through its 6 Te, Fe shares corners with 8 Co and 4 Fe (Fe–Te–Fe 117°).", "The formation energy is relative to ferromagnetic fcc Co (lower in r²SCAN than its usual form), ferromagnetic bcc Fe and trigonal Te.", "Another structure of this formula, one built by analogy with a form of NiCoTe₄, in space group P2/m, lies 2 meV per atom below the crystal, which counts as a tie, and its volume is about 9% larger.", "It has no gap, as the valence and conduction bands overlap, by at least 0.42 eV.", "With spin–orbit coupling it has no gap, as the valence and conduction bands, of both spins together, overlap by at least 0.37 eV. Without it there is none, as they overlap by at least 0.42 eV. The two overlaps come from different k-points, so a change in them needn't all be the coupling's."]}, "run_times": {"relaxation_and_ground_state": ["The learned potential PET-OMat, first guess at the structure, which DFT may not use (12 atoms): 7 s on 4 vCPUs (AMD EPYC).", "r²SCAN single point, 3 runs (12 atoms): from 19 s (128 k-points, light settings) to 32 s (36 k-points, spin-polarised) on 4 vCPUs (Intel Xeon), summing to 71 s.", "r²SCAN single point, 21 runs (spin-polarised): from 12 s (12 atoms, 128 k-points, light settings) to 3.2 min (48 atoms, 98 k-points) on 16 vCPUs, summing to 18 min.", "r²SCAN relaxation, 7 runs (spin-polarised): from 32 s (12 atoms, 150 k-points, 6 steps) to 3.8 min (48 atoms, 36 k-points, 6 steps) on 16 vCPUs (Intel Xeon), summing to 12 min.", "r²SCAN single point (12 atoms, 128 k-points, spin-polarised, light settings): 62 s on 16 vCPUs (Intel Xeon).", "r²SCAN single point (12 atoms, 128 k-points, spin-polarised, light settings): 2.9 min on 4 vCPUs (Intel Xeon).", "r²SCAN relaxation (12 atoms, 128 k-points, spin-polarised, 7 steps): 1.7 min on 4 vCPUs (Intel Xeon).", "r²SCAN relaxation, 3 runs (spin-polarised): from 61 s to 2.8 min (both of those: 24 atoms, 64 k-points, 6 steps) on 16 vCPUs (Intel Xeon), summing to 5.8 min.", "r²SCAN single point, 7 runs (spin-polarised): from 43 s (12 atoms, 128 k-points, light settings) to 3.2 min (12 atoms, 320 k-points) on 4 vCPUs (Intel Xeon), summing to 12 min.", "r²SCAN single point, 2 runs (24 atoms, 160 k-points, spin-polarised): 96 s to 2.9 min each on 16 vCPUs (Intel Xeon).", "r²SCAN single point with band energies (12 atoms, 320 k-points, bands at 260 k-points, spin-polarised): 2.7 min on 16 vCPUs (Intel Xeon).", "r²SCAN single point with band energies, 2 runs (12 atoms, 320 k-points, spin-polarised): 8.5 min (bands at 35 k-points) and 17 min (bands at 66 k-points) on 4 vCPUs (Intel Xeon).", "r²SCAN single point with density of states (12 atoms, 90 k-points, 720-point k-mesh for the density of states, spin-polarised): 1.7 min on 4 vCPUs (Intel Xeon).", "r²SCAN+SOC single point with density of states (12 atoms, 90 k-points, 720-point k-mesh for the density of states): 9.6 min on 16 vCPUs (AMD EPYC).", "r²SCAN+SOC single point with band energies (12 atoms, 90 k-points, bands at 22 k-points): 29 min on 4 vCPUs (Intel Xeon).", "Together these used 19 vCPU-hours."]}}